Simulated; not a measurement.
{"title": "The residual resistivity of Al3Ti (D022) with N between the sites, 6.2 for each 100 of all its sites", "composition, at.%": {"Ti": 23.5, "Al": 70.6, "N": 5.9}, "the perfect crystal": "Al3Ti (D022), I4/mmm (139)", "series": ["The residual resistivity of Al3Ti (D022) with N between the sites", "The residual resistivity of Al3Ti (D022) with defects, about 6 for each 100 of all the crystal's sites", "The residual resistivity of conductors with N between the sites, about 6 for each 100 of all the crystal's sites"], "method": "The Kubo–Greenwood formula, summed by our own script on the levels and velocities of plane-wave PAW DFT in VASP 6.6.1, in r²SCAN, PBEsol and LDA, all on structures that PBEsol relaxed at 520 eV on 2×2×2 k-points. Each method has one self-consistent run on each cell, on 8 other inequivalent k-points, at 400 eV, with a Gaussian smearing of 0.1 eV and the PBE PAW datasets N, Al and Ti_pv. The runs have no spin, and no moments were tried. A periodic cell conducts perfectly by itself, so each one's conductivity, as a mean over directions, was summed with an added scattering rate η of 0.1 to 0.5 eV (a Lorentzian's half width), and fitted to 1/(ρ + aη) + cη. The result is the cells' mean ρ, and the extrapolation is our own. The atoms are at rest, so it leaves out phonons, as well as grain boundaries, surfaces, spin–orbit coupling and localisation beyond the cell.", "structures found by": "Three supercells of different shapes each had 48 Ti and 144 Al sites. In each, 12 N atoms were put at random, but at least 2.45 Å apart, on images of one place. That place is the lowest that the learned potential PET-MAD found for a lone one, by relaxing it from 7 holes and points between neighbours. Each cell was shaken and relaxed on PET-MAD, and PBEsol then relaxed its atoms and its cell. The disorder is frozen in, and wasn't annealed. We didn't calculate whether the crystal would hold so much, or would hold it in this form, so a real film may instead have other defects, clusters or a second phase.", "our tests": "We compared about 680 of our results with about 3 defects for each 100 sites, in PBEsol, with the dilute limit by another method and program, which they needn't match exactly. In hosts with ample carriers, about 530 defects with no spin gave a median of 0.99 times that limit, with four fifths between 0.78 and 1.22 times, and all between 0.3 and 2.5. Another 70 weak scatterers, whose limit is under 5 µΩ·cm, gave 0.8 to 2.3 times, and 34 that were run with spin 0.2 to 1.9. In semimetals and other hosts with few carriers, 46 gave 0.1 to 3.3 times. That leaves out the cases that we call unresolved and ten whose guests lay in another place, and no larger amount was compared. The functionals share these errors, so their spread is no bound on them.", "lab check": "This method narrowly passed its lab check on crystals. r²SCAN (or PBEsol, for three with moments) was off by a factor of 1.32 on average, where our limit for passing is 1.35, against the measured residual resistivities of 21 crystals with 2 to 26% of vacancies or solutes. It gave 0.6 to 1.3 times the measured value, but 3.5 times for one nitride whose perfect crystal is unstable. It put in the right order all ten pairs that differ only in amount, and whose measured values differ by over 20%. None had interstitials or exchanged atoms, and none was of NiAl, TiN, Ru, Mo, Rh or Ir.", "results": {"r²SCAN": {"the residual resistivity, in µΩ·cm": 106, "the same from each cell alone, µΩ·cm": [129, 102, 86.1], "the same from η of 0.2 to 0.6 eV, µΩ·cm": 122, "the same for the perfect crystal, which should give zero, µΩ·cm": 2.1, "states at the Fermi level, per eV and atom": 0.33, "the perfect crystal's states there": 0.4}, "PBEsol": {"the residual resistivity, in µΩ·cm": 110, "the same from each cell alone, µΩ·cm": [132, 104, 93.2], "the same from η of 0.2 to 0.6 eV, µΩ·cm": 127, "the same for the perfect crystal, which should give zero, µΩ·cm": 2.6, "states at the Fermi level, per eV and atom": 0.36, "the perfect crystal's states there": 0.42}, "LDA": {"the residual resistivity, in µΩ·cm": 111, "the same from each cell alone, µΩ·cm": [133, 105, 95.2], "the same from η of 0.2 to 0.6 eV, µΩ·cm": 129, "the same for the perfect crystal, which should give zero, µΩ·cm": 2.7, "states at the Fermi level, per eV and atom": 0.37, "the perfect crystal's states there": 0.43}}, "the methods' range, as % of their mean": 5, "the resistivity over the number of defects for each 100 of all the sites, µΩ·cm": {"r²SCAN": 17, "PBEsol": 18, "LDA": 18}, "each element's rough share of the states at the Fermi level within the atoms' spheres, in r²SCAN, %": {"Ti": 86, "Al": 11, "N": 2}, "the relaxed cells, in PBEsol": {"density, g/cm³": 3.47, "the perfect crystal's density, g/cm³": 3.43, "swelling over the perfect crystal with as many sites, % by volume (unsure by 0.5 points or more)": 1.7, "a guest's mean number of host atoms within 1.25 times its distance from the second nearest": {"Al": 4.0, "Ti": 2.0}, "the largest principal strain of any cell against the perfect crystal, at equal volumes, % (unsure by up to 2 points)": 1.3, "rms move of the atoms from their sites, Å": 0.06, "shortest and typical distance from an atom of the first element to the nearest of the second, Å": {"N–N": [2.72, 3.06], "N–Ti": [1.98, 2.01], "N–Al": [1.95, 1.97], "Ti–Ti": [3.62, 3.79], "Ti–Al": [2.63, 2.69], "Al–Al": [2.66, 2.72]}}, "the first cell": {"vectors, Å": [[-7.727, 7.747, -8.478], [3.855, 11.611, 8.477], [11.585, 3.866, -8.48]], "atoms, Å": [["N", 1.92, 7.78, -0.05], ["N", 9.64, 11.64, -0.04], ["N", 5.8, 15.49, -12.75], ["N", 5.78, 7.73, -4.26], ["N", 7.7, 13.58, -4.24], ["N", -1.94, 7.72, -4.23], ["N", 3.88, 5.82, 0.0], ["N", 7.71, 5.77, -8.54], ["N", 13.54, 15.46, 0.02], ["N", 7.72, 5.78, -4.13], ["N", 1.9, 15.5, -4.3], ["N", 3.87, 17.44, -8.48], ["Al", 3.91, 11.55, -12.7], ["Al", 3.92, 13.51, -14.85], ["Al", -5.76, 7.7, -6.36], ["Al", -1.91, 9.66, -8.5], ["Al", -1.95, 11.54, -10.59], ["Al", 0.02, 9.65, -10.58], ["Al", -3.91, 7.7, -4.24], ["Al", -3.85, 9.66, -6.38], ["Al", -1.93, 7.72, -6.43], ["Al", 9.64, 9.64, -8.47], ["Al", -1.95, 7.73, -2.07], ["Al", -0.02, 5.77, -2.11], ["Al", 0.04, 7.74, -4.28], ["Al", 0.0, 9.68, -6.38], ["Al", 1.91, 7.74, -6.37], ["Al", 1.92, 9.66, -8.48], ["Al", 1.97, 11.56, -10.59], ["Al", 3.86, 9.66, -10.59], ["Al", 11.55, 7.74, -4.27], ["Al", 11.55, 9.7, -6.38], ["Al", 1.94, 3.85, 2.05], ["Al", 1.88, 5.8, -0.04], ["Al", 1.89, 7.78, -2.18], ["Al", 3.85, 5.76, -2.17], ["Al", 3.8, 7.77, -4.28], ["Al", 3.82, 9.71, -6.38], ["Al", 5.76, 7.77, -6.41], ["Al", 5.77, 9.72, -8.49], ["Al", 5.79, 11.58, -10.58], ["Al", 7.71, 9.64, -10.58], ["Al", -3.82, 11.64, -4.21], ["Al", -3.83, 13.59, -6.32], ["Al", -1.91, 11.58, -6.37], ["Al", -1.88, 13.52, -8.47], ["Al", 5.79, 7.79, -2.1], ["Al", 0.01, 13.52, -10.55], ["Al", 7.78, 7.78, -4.25], ["Al", 7.73, 9.72, -6.37], ["Al", 9.67, 7.75, -6.36], ["Al", 1.92, 13.51, -8.51], ["Al", 1.96, 15.47, -10.61], ["Al", 3.86, 13.5, -10.6], ["Al", -1.95, 9.74, -0.01], ["Al", -1.94, 11.64, -2.11], ["Al", -0.04, 9.73, -2.13], ["Al", -0.02, 11.62, -4.25], ["Al", -0.01, 13.52, -6.39], ["Al", 1.91, 11.6, -6.38], ["Al", 11.59, 11.64, -4.28], ["Al", -0.02, 9.72, 2.11], ["Al", 1.92, 7.79, 2.15], ["Al", 1.9, 9.76, -0.01], ["Al", 1.91, 11.63, -2.13], ["Al", 3.85, 9.74, -2.14], ["Al", 3.81, 11.59, -4.25], ["Al", 3.84, 13.51, -6.39], ["Al", 5.76, 11.61, -6.38], ["Al", 5.79, 13.5, -8.49], ["Al", 5.8, 15.46, -10.54], ["Al", 7.72, 13.54, -10.57], ["Al", 5.84, 17.43, -8.45], ["Al", 13.56, 11.65, -2.15], ["Al", -3.85, 13.58, -2.11], ["Al", -3.82, 15.53, -4.22], ["Al", 3.88, 9.71, 2.12], ["Al", 5.83, 7.78, 2.12], ["Al", 5.81, 9.72, 0.0], ["Al", 5.74, 11.63, -2.13], ["Al", 7.7, 9.71, -2.14], ["Al", 7.72, 11.6, -4.29], ["Al", 7.72, 13.56, -6.44], ["Al", 9.66, 11.63, -6.37], ["Al", -0.07, 15.5, -4.22], ["Al", 7.68, 9.72, 2.09], ["Al", 1.9, 15.46, -6.44], ["Al", 9.6, 9.66, -0.04], ["Al", 9.65, 11.64, -2.19], ["Al", 11.61, 9.7, -2.18], ["Al", -1.94, 13.55, 0.01], ["Al", -1.92, 15.48, -2.12], ["Al", -0.02, 13.53, -2.11], ["Al", 11.6, 15.49, -4.27], ["Al", 0.0, 13.55, 2.13], ["Al", 1.93, 11.63, 2.13], ["Al", 1.93, 13.53, 0.02], ["Al", 1.92, 15.48, -2.05], ["Al", 3.83, 13.54, -2.11], ["Al", 3.87, 15.5, -4.21], ["Al", 3.87, 17.46, -6.32], ["Al", 5.77, 15.47, -6.38], ["Al", 5.87, 21.25, -8.47], ["Al", 13.55, 15.46, -2.19], ["Al", -3.8, 17.42, -2.13], ["Al", 3.87, 11.61, 4.22], ["Al", 3.84, 13.55, 2.13], ["Al", 5.76, 11.63, 2.12], ["Al", 5.71, 13.59, 0.01], ["Al", 5.74, 15.52, -2.1], ["Al", 7.64, 13.58, -2.09], ["Al", 7.69, 15.56, -4.25], ["Al", 7.73, 17.42, -6.35], ["Al", 9.66, 15.51, -6.37], ["Al", -1.88, 17.38, 0.0], ["Al", -1.92, 19.35, -2.13], ["Al", -0.01, 17.44, -2.12], ["Al", 7.68, 11.64, 4.26], ["Al", 7.65, 13.55, 2.12], ["Al", 9.61, 11.66, 2.16], ["Al", 9.58, 13.59, 0.01], ["Al", 9.63, 15.47, -2.14], ["Al", 11.61, 13.56, -2.16], ["Al", 3.89, 19.4, -4.21], ["Al", 3.87, 21.27, -6.32], ["Al", 5.84, 19.37, -6.33], ["Al", 11.56, 19.33, -4.25], ["Al", -3.86, 5.75, -6.37], ["Al", 1.93, 15.46, 2.12], ["Al", 1.92, 17.41, 0.0], ["Al", 1.92, 19.36, -2.12], ["Al", 3.85, 17.46, -2.11], ["Al", 9.7, 5.84, -8.51], ["Al", -1.93, 3.88, -2.11], ["Al", 0.04, 1.93, -2.12], ["Al", 0.02, 3.84, -4.23], ["Al", 0.01, 5.77, -6.37], ["Al", 5.75, 15.47, 2.12], ["Al", 1.92, 5.81, -8.47], ["Al", 1.94, 7.74, -10.59], ["Al", 7.69, 17.43, -2.12], ["Al", 7.72, 19.33, -4.23], ["Al", 7.79, 21.25, -6.34], ["Al", 9.66, 19.32, -6.35], ["Al", -5.78, 9.65, -8.5], ["Al", 1.92, 3.82, -2.11], ["Al", -3.87, 9.65, -10.6], ["Al", 3.81, 3.81, -4.26], ["Al", 3.79, 5.77, -6.36], ["Al", 5.73, 3.84, -6.34], ["Al", 5.73, 5.78, -8.49], ["Al", 5.77, 7.76, -10.6], ["Al", 11.56, 17.42, -2.17], ["Al", 0.01, 11.54, -12.69], ["Al", 7.71, 5.77, -6.35], ["Al", 1.99, 11.57, -14.78], ["Ti", -3.76, 19.33, 0.0], ["Ti", 9.64, 13.53, 4.21], ["Ti", -3.85, 7.73, -8.46], ["Ti", -1.93, 5.73, -4.23], ["Ti", -0.01, 7.72, -8.46], ["Ti", 1.96, 9.68, -12.74], ["Ti", 0.02, 3.87, 0.03], ["Ti", 1.93, 5.81, -4.18], ["Ti", 3.88, 7.74, -8.45], ["Ti", 5.81, 9.64, -12.71], ["Ti", -3.86, 11.54, -8.46], ["Ti", 5.69, 5.72, -4.22], ["Ti", 7.67, 7.81, -8.43], ["Ti", 2.04, 13.51, -12.77], ["Ti", -1.96, 9.73, -4.24], ["Ti", 0.0, 11.6, -8.52], ["Ti", -0.11, 7.76, -0.02], ["Ti", 1.89, 9.68, -4.22], ["Ti", 3.84, 11.61, -8.48], ["Ti", 5.81, 13.49, -12.72], ["Ti", 1.95, 5.9, 4.2], ["Ti", 3.93, 7.83, -0.04], ["Ti", 5.79, 9.77, -4.25], ["Ti", 7.75, 11.62, -8.48], ["Ti", 7.73, 7.74, -0.05], ["Ti", 9.66, 9.69, -4.2], ["Ti", -1.94, 13.55, -4.28], ["Ti", -0.01, 11.63, 0.0], ["Ti", 1.92, 13.51, -4.25], ["Ti", 3.87, 15.41, -8.49], ["Ti", 1.94, 9.67, 4.23], ["Ti", 3.86, 11.6, 0.0], ["Ti", 5.7, 13.55, -4.25], ["Ti", 7.69, 15.49, -8.48], ["Ti", 5.81, 9.69, 4.22], ["Ti", 7.61, 11.67, -0.05], ["Ti", 9.7, 13.56, -4.23], ["Ti", 11.64, 11.72, -0.02], ["Ti", 0.01, 15.46, -0.02], ["Ti", 1.93, 17.51, -4.31], ["Ti", 1.93, 13.55, 4.3], ["Ti", 3.83, 15.49, -0.02], ["Ti", 5.75, 17.42, -4.27], ["Ti", 7.73, 19.35, -8.48], ["Ti", 5.77, 13.53, 4.24], ["Ti", 7.69, 15.47, -0.02], ["Ti", 9.66, 17.4, -4.21], ["Ti", 11.53, 15.36, 0.01]]}, "run_times": ["relaxations with the learned potential PET-MAD, and not DFT, 5 runs (57 to 204 atoms): 29 to 81 s each on 4 vCPUs (AMD EPYC, Intel Xeon).", "PBEsol relaxation, in VASP, 4 runs (192 to 204 atoms): 776 to 5,960 s each on 32 vCPUs (AMD EPYC).", "r²SCAN single point with optical matrix elements, in VASP, 6 runs (192 to 204 atoms): 1,180 to 2,500 s each on 32 vCPUs (AMD EPYC, Intel Xeon).", "PBEsol single point with optical matrix elements, in VASP, 6 runs (192 to 204 atoms): 611 to 2,171 s each on 32 vCPUs (AMD EPYC, Intel Xeon).", "LDA single point with optical matrix elements, in VASP, 6 runs (192 to 204 atoms): 654 to 2,331 s each on 32 vCPUs (AMD EPYC, Intel Xeon)."]}